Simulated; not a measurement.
{"compound": "Al(C7H11N2)(Me)2", "formula": "C9H17AlN2", "g_per_mol": 180.2, "ligands_with_charges_guessed_from_their_bond_lengths": {"C7H11N2": "CN(C)Cc1ccc[n-]1, bound by 2 N", "Me": "[CH3-], bound by 1 C"}, "crystal": "The start is a measured structure (at 150 K, Chia-Fu Tsai et al., 2004, doi:10.1021/ic035261z; COD 4310739). As it's used here, it's in P2_1/c and is made of molecules, with 4 C9H17AlN2 in a primitive cell.", "method": "Plane-wave PAW DFT in VASP 6.6.1, at 520 eV, without spin–orbit coupling. rev-vdW-DF2 relaxed the crystal, with its cell and in its starting symmetry unless a mode at Γ proved clearly unstable, and the free molecule. r²SCAN-D4, r²SCAN+rVV10 and, in all but the dearest crystals, PBE0-D4 are single points on those structures. The compound is taken to stay this crystal and to evaporate whole: melting, other crystal forms, the loss of a ligand and decomposition weren't calculated, so a value doesn't show that it can be sublimed. Each molecule is in a cube that keeps it over 9 Å from its images, with a dipole correction. The crystal's k-mesh is 2×2×2 for its energies, in a primitive cell of 8.5×9.0×13.9 Å, and repeats over at least 10.5 Å for its relaxation. PBE0's exact exchange is cut off at 7 Å in both phases. No larger or smaller molecule was tried in the vapour. Its vibrations weren't calculated, so it has no vapour pressure, and the crystal's stability is untested.", "known_errors": ["In a check against measurements, rev-vdW-DF2 met our marks for enthalpies and temperatures, but missed our mark for changes between like compounds. They're mostly halides, carbonyls, cyclopentadienyls and β-diketonates, with no amide or alkoxide. Some vibrations, single points and gases' shapes were redone after its first scores.", "On 69 measured crystals the enthalpy's mean error was 13% in rev-vdW-DF2, 13% in r²SCAN-D4, 19% in r²SCAN+rVV10 and 11% in PBE0-D4, with biases of +8%, +3%, +17% and +3%. Part of that is the measurements', as two of one compound differ by 13% on average, in the 39 that have several. In rev-vdW-DF2 the change between 92 like pairs was off by 14 kJ/mol (81% of its mean size), with the right sign in 40 of the 53 changes of 10 kJ/mol or more.", "On 29, the kelvins at which a measured pressure is reached were off by 8%, 12%, 8% and 12%, in that order of methods, and the pressures by a mean 1.0, 1.6, 1.0 and 1.7 powers of ten. For the 16 metal-organics, hypothetical packings included, log10 of the calculated pressure over the measured one averaged +1.2, +1.9, +0.1 and +2.4, and 9 M(acac)3's entropies of sublimation were 12 to 20% too high, which r²SCAN+rVV10's high enthalpies offset.", "Hypothetical packings were off by 24% in 25 enthalpies and 15% in 6 temperatures, in rev-vdW-DF2. The worst temperature, ZrBr4's, was off by -44%.", "A second DFT program, our DFT code, repeated 44 early crystals' static energies on the same structures. It differed by a mean 1.5% in r²SCAN+rVV10, but was always lower in rev-vdW-DF2: by 4 to 7% for compounds with carbon, and by up to 18% for halides.", "In small crystals, 680 eV (six tested) or finer grids (five) moved the static energies by 0.6% at most. Another 3 Å on the least vacuum and the mesh's least repeat (eleven) moved them by up to 0.3%, or 2% in SbI3. A larger cell for the vibrations moved six crystals' entropies by up to 1.6%, and their lowest optical modes by up to 7%, but in 39 whose first cell had forces of over 0.04 eV/Å it moved the entropy by up to 6%, and in 17 of those a low mode by 10 to 58%. ", "For a random 30 early molecules of over 35 atoms, a longer search of the gas's shapes, from another seed, gained at most 0.6 kJ/mol (0.3% of the static energy). "], "spin": {"net_unpaired_electrons": "0", "about": "No other spin of the crystal's own molecule was calculated."}, "sublimation": [{"change": "Al(C7H11N2)(Me)2, crystal → Al(C7H11N2)(Me)2, gas", "static_energy_kJ_per_mol": {"rev-vdW-DF2": 97.3, "r²SCAN-D4": 92.5, "r²SCAN+rVV10": 100.6, "PBE0-D4": 90.7, "range": "9.9 kJ/mol, 10% of their mean size"}, "enthalpy_at_298_K_kJ_per_mol_guessed_as_2RT_less": {"rev-vdW-DF2": 92.3, "r²SCAN-D4": 87.5, "r²SCAN+rVV10": 95.6, "PBE0-D4": 85.7, "range": "9.9 kJ/mol, 11% of their mean size"}}], "parts_of_the_first_static_energy_kJ_per_mol": {"parting_the_rigid_molecules_in_rev-vdW-DF2": 100.1, "their_relaxing_in_the_gas_in_rev-vdW-DF2": -2.8, "the_D4_term_of_r²SCAN-D4": 49.9, "the_D4_term_of_PBE0-D4": 81.4}, "in_rev-vdW-DF2": {"mean_bonds_Å": {"measured": {"Al–N": 1.951, "Al–C": 1.959}, "relaxed_crystal": {"Al–N": 1.973, "Al–C": 1.976}, "gas": {"Al–N": 1.984, "Al–C": 1.971}}, "crystal": {"density_g_per_cm3": 1.127, "short_contacts_between_molecules_Å": {"C···H": 2.66, "C···C": 3.34, "H···H": 2.2, "Al···C": 3.95}, "space_group": "P2_1/c", "hall_symbol": "-P 2ybc", "cell_Å_and_degrees": [8.483, 9.01, 13.943, 90.0, 94.754, 90.0], "fractional_sites": "Al 0.7365 0.2282 0.9274; N 0.5123 0.2149 0.9230; N 0.6960 0.4037 0.8357; C 0.2481 0.2005 0.9324; C 0.2757 0.2853 0.8490; C 0.3951 0.1603 0.9758; C 0.4386 0.2913 0.8454; C 0.8266 0.4293 0.7732; C 0.6674 0.5423 0.8896; C 0.5463 0.3591 0.7775; C 0.8287 0.0718 0.8497; C 0.8534 0.3021 0.0462; H 0.1341 0.1737 0.9585; H 0.1875 0.3348 0.7975; H 0.4246 0.0982 0.0417; H 0.7927 0.5149 0.7187; H 0.8543 0.3252 0.7372; H 0.9318 0.4674 0.8180; H 0.6457 0.6350 0.8385; H 0.7710 0.5684 0.9391; H 0.5642 0.5275 0.9314; H 0.5813 0.2789 0.7230; H 0.4934 0.4560 0.7383; H 0.9533 0.0945 0.8376; H 0.7643 0.0600 0.7779; H 0.8264 0.9618 0.8847; H 0.9129 0.2111 0.0879; H 0.7793 0.3638 0.0941; H 0.9480 0.3789 0.0276"}, "gas": {"Al(C7H11N2)(Me)2": {"search": "The learned potential OrbMol-v2 relaxed 16 shaken starts, with any groups turned, and no other isomer tried. DFT relaxed the shape that it has in the crystal's start, and the potential's lowest. They ended within 0.3 kJ/mol.", "ligand_atoms_at_bonding_distance": "Al has 2 C and 2 N", "dipole_D": 4.61, "structure_Å": "Al 0.405 -1.029 0.699; N -0.754 -0.546 -0.715; N 0.889 0.990 0.744; C -2.347 -0.034 -2.232; C -1.433 1.056 -2.170; C -1.905 -0.987 -1.327; C -0.471 0.704 -1.238; C 2.247 1.282 1.249; C -0.118 1.732 1.544; C 0.755 1.368 -0.709; C 2.053 -1.951 0.128; C -0.457 -1.524 2.399; H -3.232 -0.106 -2.859; H -1.474 1.981 -2.742; H -2.343 -1.948 -1.065; H 2.464 2.363 1.180; H 2.985 0.723 0.660; H 2.319 0.972 2.301; H 0.087 2.816 1.497; H -0.077 1.395 2.588; H -1.117 1.535 1.135; H 1.676 1.008 -1.205; H 0.721 2.467 -0.816; H 2.819 -1.999 0.921; H 2.525 -1.499 -0.761; H 1.826 -2.997 -0.145; H -0.706 -2.599 2.411; H -1.397 -0.980 2.589; H 0.202 -1.357 3.270"}}}, "run_times": ["r²SCAN single point on a molecule, to choose its spin, in VASP (29 atoms): 52 s on 16 vCPUs (AMD EPYC).", "rev-vdW-DF2 relaxation of a crystal and its cell in VASP (116 atoms): 603 s on 16 vCPUs (AMD EPYC).", "single points on a crystal, up to r²SCAN+rVV10, in VASP (116 atoms): 329 s on 16 vCPUs (AMD EPYC).", "single points on a crystal, up to PBE0, in VASP (116 atoms): 2,199 s on 16 vCPUs (AMD EPYC).", "rev-vdW-DF2 single point on a molecule in its crystal's shape, in VASP (29 atoms): 57 s on 16 vCPUs (AMD EPYC).", "a search of a molecule's shapes, with the learned potential OrbMol-v2 (29 atoms): 46 s on 8 vCPUs (AMD EPYC).", "rev-vdW-DF2 relaxation of a molecule in VASP, 2 runs (29 atoms): 287 to 547 s each on 16 vCPUs (AMD EPYC).", "single points on a molecule, up to r²SCAN+rVV10, in VASP (29 atoms): 365 s on 16 vCPUs (AMD EPYC).", "single points on a molecule, up to PBE0, in VASP (29 atoms): 79 s on 16 vCPUs (AMD EPYC)."]}